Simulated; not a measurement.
{"fragment": "SiH3", "formula": "SiH3", "face": "CoSi₂(111)", "about": "Part of a network of reactions for the thermal atomic layer deposition of CoSi2 on itself. The slab was cut from the crystal at rev-vdW-DF2's lattice (a = 5.349 Å), and is 10.7 Å thick, with its lowest 50% of atoms held and Si outermost. In rev-vdW-DF2 it had the lowest surface energy of 18 endings of 9 low-index faces that aren't polar, each in its smallest cell, at chemical potentials midway between those of the film's equilibria with its two neighbouring solids. In rev-vdW-DF2's tests of this slab with Cl, CO and an adatom, a finer k-mesh than the energies' moved an energy of adsorption by up to 0.02 eV (1.6%), a wider cell (where the site was the same) by 0.01 eV (1.2%), and more held layers by 0.09 eV (7.5%), where the percentages are of those energies' mean size.", "method": "Plane-wave PAW DFT. rev-vdW-DF2 made the structures and vibrations, from starts that learned potentials proposed, and r²SCAN+rVV10, optB88-vdW and RPBE are single points on those structures. optB88-vdW is close kin to rev-vdW-DF2, so their agreement shows little, and RPBE has no dispersion, so it binds large fragments too weakly. A star marks what is adsorbed. Each fragment is alone in its cell on a clean face, where a film that grows is crowded and rough. Energies are electronic, with no zero-point energy unless they say so. The slab is Co36Si72, with its lowest 54 atoms held, in a cell of 1.12 nm² by 27.5 Å, with a dipole correction. Its k-mesh is 2×2 shifted for structures and 3×3 shifted for energies, which are extrapolated from a Gaussian smearing of 0.2 eV. Each energy had a search for lower electronic states. rev-vdW-DF2's also tested for a magnet, and the other methods have spin only where it found one. Free molecules and solids were relaxed in rev-vdW-DF2 too, in cells and meshes of their own, and each method has one cutoff for them and the slab. Atoms count as bonded within 1.22 times the sum of their covalent radii plus 0.1 Å, and hollows of different stacking aren't told apart. Wavenumbers are with the slab held still, so by the reduced mass the stretch of a bond to one of its atoms is too low, by up to about half where that atom is much the lighter.", "search": "The learned potential PET-MAD relaxed 32 starts, which were made by docking it at random sites. It then tried 16 changes to the lowest. Another learned potential relaxed 96 more starts. DFT relaxed 5 of the proposed structures.", "known_errors": ["Against 9 binding energies of H, O and small molecules on Ru, Rh and Ir, derived from measurements, the mean absolute error was 0.33 eV (29% of the mean size) in rev-vdW-DF2, 0.49 (43%) in r²SCAN+rVV10, 0.33 (29%) in optB88-vdW and 0.29 (25%) in RPBE. In rev-vdW-DF2, all of them were too strong. RPBE's error is mostly that of NH₃ and two alkanes, which it binds too weakly or not at all. In rev-vdW-DF2, 7 differences between them of over 0.2 eV (0.61 on average) were 25% off, and 100% had the right sign. So rev-vdW-DF2 missed our pass mark (0.2 eV and 25%, with differences under 50% off and 85% right in sign). Trends between faces are barely tested. No measured case had a halogen, a precursor or a large ligand, or was on Mo or a compound.", "A random 75 early fragments were searched again, about three times as hard and from another seed. In rev-vdW-DF2 that found a state over 0.1 eV lower (3% of a mean formation energy) in 6 of them, by at most 0.8 eV. The larger ones among them had had about 50 to 65 starts on PET-MAD, where later ones have 112."], "formation_energy_eV": {"reaction": "SiH4(g) → SiH3* + 0.5 H2(g)", "rev-vdW-DF2": -0.88, "r²SCAN+rVV10": -1.02, "optB88-vdW": -0.81, "RPBE": -0.46, "range": "0.56 eV, 71% of their mean size (0.21 eV without RPBE)", "signs": "agree"}, "in_rev-vdW-DF2": {"bonded": "Si to 1 Co and 3 Si", "bonds_to_the_slab_Å": {"Si1–Co(s)": [2.38], "Si1–Si(s)": [2.9, 2.9, 2.9]}, "own_bonds_Å": {"Si1–H2": 1.5, "Si1–H3": 1.5, "Si1–H4": 1.5}, "bader_charge_e": 0.03, "bader_charges_e": {"Si1": 1.95, "H2": -0.64, "H3": -0.64, "H4": -0.64}, "work_function_eV": {"clean": 5.15, "with_it": 5.24}, "d_band_centre_of_the_bonded_atoms_when_clean_eV": -1.26, "largest_move_of_a_slab_atom_Å": 0.13, "wavenumbers_cm-1": "95 96 209 247 502 503 858 893 894 2071 2072 2073", "poses_and_their_eV_above_it_on_the_structures_mesh": [["Si to 1 Co and 3 Si", 0.0], ["Si to 1 Co and 1 Si; H to 1 Si", 0.14], ["Si to 1 Co and 1 Si; H to 1 Co", 0.3], ["Si to 1 Si", 0.38]], "structure_Å": "Si1 0.00 0.00 1.84; H2 1.20 0.69 2.42; H3 0.00 -1.39 2.42; H4 -1.20 0.70 2.41; Co(s) 0.01 0.00 -0.55; Si(s) -1.93 -1.12 -0.01; Si(s) 1.93 -1.12 -0.02; Si(s) 0.00 2.23 -0.01"}, "run_times": ["a search for a fragment's poses with the learned potential PET-MAD (112 atoms): 201 s on 16 vCPUs (AMD EPYC).", "relaxations with a learned potential, and not DFT (112 atoms): 6 s on one shared H100.", "rev-vdW-DF2 relaxation of a slab, 6 runs (108 to 112 atoms): 32 to 138 s each on 16 vCPUs (AMD EPYC).", "rev-vdW-DF2 single point on a slab, with a search for lower electronic states, 3 runs (108 to 112 atoms): 19 to 350 s each on 16 vCPUs (AMD EPYC).", "r²SCAN+rVV10 single point on a slab, with a search for lower electronic states, 2 runs (108 to 112 atoms): 115 to 224 s each on 16 vCPUs (AMD EPYC).", "optB88-vdW single point on a slab, with a search for lower electronic states, 2 runs (108 to 112 atoms): 45 to 77 s each on 16 vCPUs (AMD EPYC).", "RPBE single point on a slab, with a search for lower electronic states, 2 runs (108 to 112 atoms): 34 to 55 s each on 16 vCPUs (AMD EPYC).", "rev-vdW-DF2 force constants of an adsorbate by finite differences in the DFT code (112 atoms): 450 s on 16 vCPUs (AMD EPYC)."]}